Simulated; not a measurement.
{"material": "amorphous SiO₂/largely crystalline HfO₂ with an oxide layer of 50% C and 50% Sr", "family": "dipole layers between amorphous silica and largely crystalline hafnia", "design": {"dopant": "C", "codopant": "Sr", "share": 50}, "added_cations_1e14_per_cm2": {"C": 3.63, "Sr": 3.63}, "method": "Learned potentials made this structure. NEP89 quenched the two films, and PET-MAD relaxed them, and then, with every mass set to 25 u, melted the middle of the stack at 5000 K, held it at 3200 K for 4.5 ps, cooled it to 1400 K in 9 ps and then to 100 K, and relaxed it. r²SCAN at 500 eV (PAW, Γ point, dipole correction) then relaxed it for up to 12 steps, towards 0.12 eV/Å. Atoms tagged 0 stayed where the potentials put them, and those tagged 2 moved as one body. The undoped stacks' and crystalline oxides' values were calculated beforehand in the DFT code, with the same PAW files. A threshold shift is the vacuum step of a blank, which is the same stack with a layer of HfO₂, less this stack's. In trials with C alone, no chain of bonds joined the silica to the hafnia in 12 of 16 cells. The shift of such a cell is that of two separate faces with the oxide between them, and not of a bonded gate stack. About half of the carbon was free CO₂.", "check_against_measurements": "This method missed its check: for six elements, differences between mean shifts were 0.32 V off, where 0.25 was allowed and predicting no change gives 0.44. That supports a large change's direction, and not its size. The other quantities are unchecked. No measured shift was compared for C. Measured with Sr alone, in other stacks: the most negative of five caps of unknown dose (Kirsch et al., Applied Physics Letters, 2008), whose shifts were 0.25 to 0.6 V in size (Sivasubramani et al., VLSI Symposium 2007).", "limits": "There is no silicon channel, gate metal or fixed charge, and the layer was put at the interface by hand. The potentials have no explicit long-range electrostatics. PET-MAD's energies favour large dipoles more than r²SCAN's do, so it probably exaggerates differences between layers. The slab's free faces can set its gap. The melt's height is fixed by an assumed volume for each oxide, which the added thickness mostly repeats.", "note": "This is one small glass. Its step scatters from glass to glass by 0.6 to 1.2 V, depending on the layer, so only the mean of many is a prediction. A state's shares are as the DFT code divides it among the atoms, and another division would give other shares.", "zero_of_the_shifts": "The blank only adds HfO₂ to HfO₂, which should shift nothing, yet its vacuum step lies 0.26 ± 0.05 V from that of the stack with no layer, for an unknown cause. So the zero of these shifts is unsure by about that much, and those from the blank were mostly more negative than the measured ones.", "threshold_shift_of_all_cells_V": {"mean": -0.908, "standard_error": 0.102, "cells": 125, "mean_from_the_stack_with_no_layer": -0.639}, "r2SCAN": {"vacuum_step_hafnia_less_silica_eV": 0.293, "slab_gap_eV": 3.776, "highest_filled_state_shares": {"Si": 0.0, "O": 0.95, "Hf": 0.05, "C": 0.0, "Sr": 0.0}, "lowest_empty_state_shares": {"Si": 0.37, "O": 0.62, "Hf": 0.0, "C": 0.0, "Sr": 0.0}, "threshold_shift_V": -0.914, "largest_force_left_eV_per_angstrom": 0.06, "dopants": {"C": {"effective_coordination_number": 2.85, "oxygen_bond_angstrom": 1.281, "share_of_its_oxygens_on_Si": 0.25, "share_of_its_oxygens_on_Hf": 0.42}, "Sr": {"effective_coordination_number": 6.06, "oxygen_bond_angstrom": 2.563, "share_of_its_oxygens_on_Si": 0.28, "share_of_its_oxygens_on_Hf": 0.56}}, "Si_O_Si_bridges": 43, "oxygens_on_one_Si": 10, "O_O_bonds": 0}, "structure_from_the_learned_potentials": {"cell_angstrom": [10.5, 10.5, 30.0], "elements": "Si O O Si Si O O O O Si O O O Si O Si O Si O O O O Si O Si Si Si Si O O Si O O O Si Si Si Si O O O O Si O O O Si O O O O O O O O Si O O O O O O O O O Si O Si O Si O Si O O O Hf O O Hf O Hf Hf Hf O O Hf Hf O Hf O O O Hf O Hf O O O O O Hf Hf O O Hf O Hf O O O O O O Hf Hf O O Hf O O O O O Hf O Hf O O O Hf O Hf O O O Hf Hf O O Hf O O O O O O C Sr O O O O O O Sr O Sr C C O O O Sr C", "tags": "01111010111010101101110001110011001101001000010100111111110111100010000121221121212121122221121111212221221111211112212212112222221221121211212111111111111111111111", "positions_angstrom": [[6.169, 8.598, 8.613], [0.384, 0.468, 11.745], [9.852, 3.204, 9.789], [9.729, 10.116, 11.008], [8.482, 6.59, 14.981], [3.147, 6.063, 6.854], [2.731, 5.358, 11.282], [7.966, 6.501, 6.11], [5.438, 8.075, 9.947], [8.059, 7.984, 12.245], [1.353, 10.243, 17.06], [3.481, 0.656, 8.273], [7.449, 5.314, 15.186], [1.668, 5.991, 7.544], [6.477, 8.247, 12.389], [1.436, 3.488, 6.244], [1.994, 9.638, 13.176], [1.726, 0.61, 12.626], [7.749, 8.847, 8.804], [2.457, 5.66, 16.052], [5.024, 1.308, 10.28], [1.506, 7.6, 11.578], [9.06, 3.06, 6.59], [9.16, 4.525, 7.234], [2.323, 1.757, 8.461], [9.989, 4.146, 11.05], [4.075, 5.013, 12.149], [1.617, 6.308, 10.607], [2.502, 4.258, 5.231], [5.231, 5.897, 5.454], [8.879, 7.916, 9.48], [0.125, 3.454, 12.461], [0.892, 1.212, 8.982], [1.892, 6.64, 9.023], [5.287, 7.637, 11.489], [7.193, 4.539, 16.604], [6.396, 6.218, 6.597], [2.494, 8.186, 12.747], [6.425, 4.864, 7.535], [9.197, 1.808, 7.624], [8.57, 7.036, 13.414], [5.918, 7.503, 7.453], [6.14, 3.351, 6.958], [2.119, 2.193, 6.908], [5.834, 2.175, 8.027], [2.922, 2.779, 9.603], [3.899, 4.96, 5.881], [3.945, 8.284, 12.076], [10.445, 3.09, 5.65], [4.702, 3.563, 6.208], [2.498, 7.36, 14.126], [2.886, 1.261, 11.746], [0.186, 5.519, 10.697], [8.7, 4.108, 17.18], [5.233, 6.015, 11.606], [3.825, 2.238, 10.878], [4.386, 3.464, 11.77], [9.009, 0.747, 10.075], [7.493, 2.953, 6.075], [3.904, 5.223, 13.748], [8.312, 7.216, 10.83], [10.094, 8.905, 9.954], [1.504, 1.6, 13.936], [9.209, 6.753, 8.441], [0.376, 6.528, 6.623], [5.028, 0.92, 8.692], [8.791, 9.448, 12.154], [9.854, 1.72, 9.106], [5.696, 10.062, 8.192], [9.309, 6.097, 6.993], [1.32, 4.409, 7.604], [3.438, 6.269, 14.962], [7.353, 10.122, 22.951], [9.947, 6.23, 15.457], [2.099, 2.386, 24.716], [5.603, 3.758, 23.241], [5.824, 9.797, 17.111], [0.483, 5.578, 18.379], [3.855, 6.341, 24.344], [1.84, 8.803, 21.069], [2.103, 3.756, 23.244], [3.855, 2.017, 20.656], [9.102, 9.008, 23.244], [5.51, 3.461, 21.084], [5.605, 5.196, 24.767], [7.382, 2.102, 20.657], [0.348, 7.353, 20.665], [7.351, 7.596, 22.76], [0.355, 6.343, 24.344], [0.35, 7.595, 22.759], [9.102, 7.637, 24.717], [0.22, 8.54, 19.049], [1.965, 9.894, 19.424], [5.604, 10.446, 24.767], [2.031, 4.664, 19.399], [3.76, 5.958, 18.816], [7.341, 3.586, 19.263], [9.197, 3.48, 21.024], [2.1, 7.636, 24.719], [3.839, 3.355, 19.024], [2.102, 9.007, 23.245], [7.354, 6.342, 24.343], [3.847, 7.595, 22.76], [0.323, 0.558, 19.279], [0.353, 1.093, 24.342], [0.353, 10.12, 22.953], [0.36, 2.005, 20.714], [9.05, 3.056, 14.067], [2.162, 0.917, 20.85], [9.042, 6.227, 20.226], [0.349, 2.344, 22.757], [5.89, 8.892, 21.012], [1.729, 5.976, 20.744], [9.311, 4.527, 19.154], [7.328, 7.459, 20.672], [9.103, 10.446, 24.767], [3.846, 2.344, 22.758], [6.118, 7.835, 16.821], [0.354, 4.872, 22.954], [2.103, 10.445, 24.768], [2.131, 3.415, 21.069], [5.6, 2.387, 24.713], [0.446, 3.254, 19.104], [5.778, 9.943, 19.272], [2.106, 5.194, 24.769], [3.853, 1.093, 24.342], [9.1, 2.387, 24.713], [3.853, 4.871, 22.954], [5.6, 7.637, 24.715], [9.103, 3.758, 23.241], [5.642, 1.003, 20.664], [7.354, 1.094, 24.34], [3.852, 10.12, 22.954], [9.036, 0.919, 20.888], [6.281, 3.204, 16.556], [5.602, 9.008, 23.243], [5.583, 4.614, 19.329], [7.348, 2.347, 22.757], [6.04, 6.024, 20.504], [9.123, 9.919, 19.389], [9.104, 5.196, 24.767], [9.089, 8.72, 21.098], [7.354, 4.873, 22.951], [2.718, 7.914, 18.561], [4.92, 7.835, 18.663], [0.008, 1.476, 16.516], [3.778, 7.248, 18.695], [4.328, 1.663, 16.894], [9.601, 10.076, 17.188], [8.609, 4.084, 12.05], [4.7, 7.095, 15.642], [2.471, 2.66, 15.633], [7.469, 8.537, 18.905], [6.49, 5.666, 17.625], [0.482, 4.082, 15.951], [7.785, 7.82, 15.802], [8.014, 1.438, 16.579], [9.372, 3.484, 12.986], [0.194, 0.296, 16.923], [3.555, 0.994, 14.651], [3.845, 0.268, 19.01], [7.451, 0.706, 18.93], [0.871, 7.584, 16.768], [2.567, 1.745, 14.767]]}, "structure_after_r2SCAN": {"cell_angstrom": [10.5, 10.5, 30.0], "elements": "Si O O Si Si O O O O Si O O O Si O Si O Si O O O O Si O Si Si Si Si O O Si O O O Si Si Si Si O O O O Si O O O Si O O O O O O O O Si O O O O O O O O O Si O Si O Si O Si O O O Hf O O Hf O Hf Hf Hf O O Hf Hf O Hf O O O Hf O Hf O O O O O Hf Hf O O Hf O Hf O O O O O O Hf Hf O O Hf O O O O O Hf O Hf O O O Hf O Hf O O O Hf Hf O O Hf O O O O O O C Sr O O O O O O Sr O Sr C C O O O Sr C", "tags": "01111010111010101101110001110011001101001000010100111111110111100010000121221121212121122221121111212221221111211112212212112222221221121211212111111111111111111111", "positions_angstrom": [[6.169, 8.598, 8.613], [0.347, 0.412, 11.784], [9.848, 3.211, 9.751], [9.7, 10.09, 11.015], [8.563, 6.32, 14.829], [3.147, 6.063, 6.854], [2.719, 5.298, 11.229], [7.966, 6.501, 6.11], [5.442, 8.082, 9.944], [8.044, 7.906, 12.216], [1.416, 9.947, 16.868], [3.481, 0.656, 8.273], [7.506, 5.063, 14.981], [1.668, 5.991, 7.544], [6.461, 8.138, 12.397], [1.436, 3.488, 6.244], [2.011, 9.581, 13.156], [1.736, 0.546, 12.594], [7.749, 8.847, 8.804], [2.513, 5.473, 15.958], [5.038, 1.283, 10.275], [1.494, 7.545, 11.602], [9.06, 3.06, 6.59], [9.16, 4.525, 7.234], [2.323, 1.757, 8.461], [10.014, 4.126, 11.032], [4.077, 4.954, 12.077], [1.611, 6.282, 10.604], [2.502, 4.258, 5.231], [5.231, 5.897, 5.454], [8.874, 7.911, 9.474], [0.219, 3.392, 12.38], [0.892, 1.212, 8.982], [1.892, 6.64, 9.023], [5.282, 7.566, 11.462], [7.252, 4.257, 16.391], [6.396, 6.218, 6.597], [2.501, 8.116, 12.764], [6.425, 4.864, 7.535], [9.197, 1.808, 7.624], [8.612, 6.917, 13.306], [5.918, 7.503, 7.453], [6.14, 3.351, 6.958], [2.119, 2.193, 6.908], [5.834, 2.175, 8.027], [2.944, 2.782, 9.576], [3.899, 4.96, 5.881], [3.934, 8.188, 12.05], [10.445, 3.09, 5.65], [4.702, 3.563, 6.208], [2.542, 7.292, 14.137], [2.84, 1.162, 11.617], [0.168, 5.514, 10.665], [8.755, 3.841, 16.97], [5.228, 5.942, 11.487], [3.813, 2.186, 10.856], [4.372, 3.394, 11.75], [9.014, 0.741, 10.077], [7.493, 2.953, 6.075], [3.933, 5.159, 13.659], [8.274, 7.178, 10.779], [10.088, 8.891, 9.955], [1.583, 1.574, 13.874], [9.209, 6.753, 8.441], [0.376, 6.528, 6.623], [5.028, 0.92, 8.692], [8.737, 9.394, 12.124], [9.854, 1.72, 9.106], [5.696, 10.062, 8.192], [9.309, 6.097, 6.993], [1.32, 4.409, 7.604], [3.494, 6.148, 14.918], [7.398, 9.817, 22.746], [10.045, 5.902, 15.184], [2.144, 2.081, 24.512], [5.648, 3.453, 23.036], [5.922, 9.561, 16.922], [0.526, 5.245, 18.124], [3.9, 6.036, 24.139], [1.886, 8.502, 20.853], [2.148, 3.451, 23.039], [3.891, 1.733, 20.463], [9.147, 8.703, 23.039], [5.552, 3.17, 20.87], [5.651, 4.891, 24.563], [7.435, 1.809, 20.456], [0.396, 7.069, 20.482], [7.397, 7.291, 22.555], [0.4, 6.038, 24.139], [0.395, 7.29, 22.555], [9.148, 7.332, 24.512], [0.256, 8.241, 18.853], [2.01, 9.598, 19.214], [5.65, 10.141, 24.562], [2.077, 4.367, 19.174], [3.816, 5.676, 18.626], [7.386, 3.279, 19.044], [9.231, 3.182, 20.817], [2.145, 7.331, 24.514], [3.892, 3.051, 18.802], [2.147, 8.702, 23.04], [7.4, 6.038, 24.138], [3.893, 7.29, 22.556], [0.364, 0.262, 19.075], [0.398, 0.788, 24.137], [0.398, 9.816, 22.749], [0.41, 1.702, 20.513], [9.196, 2.851, 14.001], [2.209, 0.617, 20.634], [9.095, 5.942, 20.001], [0.394, 2.039, 22.553], [5.953, 8.594, 20.813], [1.744, 5.666, 20.512], [9.349, 4.232, 18.958], [7.382, 7.154, 20.479], [9.148, 10.141, 24.562], [3.892, 2.039, 22.553], [6.261, 7.604, 16.741], [0.4, 4.567, 22.75], [2.149, 10.14, 24.563], [2.187, 3.116, 20.85], [5.645, 2.083, 24.508], [0.48, 2.956, 18.909], [5.808, 9.667, 19.114], [2.151, 4.89, 24.564], [3.898, 0.789, 24.137], [9.145, 2.083, 24.508], [3.898, 4.566, 22.749], [5.646, 7.332, 24.511], [9.148, 3.453, 23.037], [5.683, 0.716, 20.475], [7.399, 0.789, 24.135], [3.897, 9.815, 22.749], [9.086, 0.621, 20.695], [6.364, 2.912, 16.299], [5.648, 8.703, 23.038], [5.625, 4.32, 19.126], [7.394, 2.042, 22.552], [6.107, 5.725, 20.29], [9.172, 9.63, 19.193], [9.149, 4.891, 24.562], [9.128, 8.427, 20.887], [7.399, 4.568, 22.747], [2.748, 7.614, 18.349], [4.95, 7.571, 18.485], [0.069, 1.168, 16.292], [3.817, 6.963, 18.496], [4.461, 1.353, 16.738], [9.666, 9.772, 16.98], [8.675, 3.992, 12.065], [4.792, 6.91, 15.559], [2.618, 2.49, 15.613], [7.486, 8.215, 18.678], [6.55, 5.358, 17.43], [0.553, 3.809, 15.846], [7.946, 7.522, 15.74], [8.065, 1.121, 16.368], [9.477, 3.354, 12.947], [0.255, -0.007, 16.714], [3.676, 0.944, 14.416], [3.893, -0.037, 18.807], [7.503, 0.41, 18.745], [0.85, 7.305, 16.611], [2.689, 1.665, 14.663]]}, "run_times": ["melt and quench of 2 cells with the learned potential PET-MAD, 64 runs (164 atoms): 3,120 to 6,365 s each on 4 vCPUs (AMD EPYC, Intel Xeon).", "r²SCAN relaxation, 126 runs (164 atoms): 110 to 1,113 s each on 16 vCPUs (AMD EPYC, Intel Xeon).", "HSE06 single point, 4 runs (164 atoms): 417 to 576 s each on 16 vCPUs (AMD EPYC)."]}